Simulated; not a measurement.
{"series": "Core levels of the products of the adsorption of the compounds MF3 on bare Si(100), with buckled dimers (p(2×2))", "what_changes": "the central atom M", "about": "These values are gathered from the members' own records, and the series may have further members that aren't given here. A pair of members is compared in the methods that have both. The methods disagree on it if two put it in opposite orders, each by more than any stated margin, and it's otherwise too close to tell if one is within that margin. Signs are counted likewise. A percentage is null where the mean size is within the margin. Agreement between methods doesn't show that they're right.", "quantities": [{"quantity": "shift of the named atom's line from the free molecule's, in eV", "methods_and_checks": ["Plane-wave PAW DFT in VASP 6.6.1, as the difference of total energies with and without a core hole, corrected on a surface for the hole's periodic images. Each functional takes the same structure, which r²SCAN+rVV10 in our DFT code relaxed, mostly from a learned potential's proposal. Each element's binding energies are tied to one measured line, so the functionals' agreement on their size shows little, and it's their changes between members that test them. The runs have a frozen core, and on our test molecules r²SCAN's 2p shifts of Al, Si, P and S were on average 6 to 7% larger than all-electron PySCF's, by up to 0.6 eV, and some metals' were off by as large a share or more. A small shift whose initial- and final-state parts nearly cancel can be off by a larger one. A member with unlike atoms of an element gives the sort that its note names. Unless the quantity names an element, that atom can be of another element from one member to the next, as the one that binds comes first. Outside metals each face has its own zero, its vacuum level, so a change of binding energy between faces includes that of their potentials, and spectra wouldn't show it as it stands. Members can differ in their site and coverage, and their own records have the known errors."], "members": [{"member": "BF3", "note": "1s of B in BF2, bonded to 2 F, and to Si of the surface; counted from free BF3's B bonded to 3 F; its own record has a doubt; its sort is unchecked against measurements. Its energy was slow to settle, probably as electrons drifted into a level that the hole pulls down, so every functional's value may include some or all of that transfer.", "r²SCAN": -5.52, "HSE06": -5.43, "PBEsol": -5.32}, {"member": "NF3", "note": "1s of F, bonded to Si of the surface; the mean of 1 at -4.31 and 2 at -3.50 in r²SCAN; counted from free NF3's F bonded to N", "r²SCAN": -3.77, "HSE06": -3.95, "PBEsol": -3.86}, {"member": "ClF3", "note": "2p3/2 of Cl, bonded to Si of the surface; counted from free ClF3's Cl bonded to 3 F", "r²SCAN": -8.82, "HSE06": -9.23, "PBEsol": -8.68}], "agreement": {"margin": 0.1, "all methods": {"on_each_member's_sign": {"agree": 3, "disagree": 0}, "on_each_pair's_order": {"agree": 3, "disagree": 0}}, "HSE06 against r²SCAN": {"on_each_member's_sign": {"agree": 3, "disagree": 0}, "on_each_pair's_order": {"agree": 3, "disagree": 0}, "mean_difference": -0.167, "mean_absolute_difference_as_percent_of_the_mean_size": 3.8, "mean_absolute_difference_in_changes_between_members_as_percent_of_their_mean_size": 9.9}, "PBEsol against r²SCAN": {"on_each_member's_sign": {"agree": 3, "disagree": 0}, "on_each_pair's_order": {"agree": 3, "disagree": 0}, "mean_difference": 0.0833, "mean_absolute_difference_as_percent_of_the_mean_size": 2.4, "mean_absolute_difference_in_changes_between_members_as_percent_of_their_mean_size": 5.7}}}, {"quantity": "F 1s binding energy from the clean face's vacuum level, in eV", "methods_and_checks": ["Plane-wave PAW DFT in VASP 6.6.1, as the difference of total energies with and without a core hole, corrected on a surface for the hole's periodic images. Each functional takes the same structure, which r²SCAN+rVV10 in our DFT code relaxed, mostly from a learned potential's proposal. Each element's binding energies are tied to one measured line, so the functionals' agreement on their size shows little, and it's their changes between members that test them. The runs have a frozen core, and on our test molecules r²SCAN's 2p shifts of Al, Si, P and S were on average 6 to 7% larger than all-electron PySCF's, by up to 0.6 eV, and some metals' were off by as large a share or more. A small shift whose initial- and final-state parts nearly cancel can be off by a larger one. A member with unlike atoms of an element gives the sort that its note names. Unless the quantity names an element, that atom can be of another element from one member to the next, as the one that binds comes first. Outside metals each face has its own zero, its vacuum level, so a change of binding energy between faces includes that of their potentials, and spectra wouldn't show it as it stands. Members can differ in their site and coverage, and their own records have the known errors."], "members": [{"member": "BF3", "note": "1s of F, bonded to Si of the surface; its sort is unchecked against measurements", "r²SCAN": 690.62, "HSE06": 690.51, "PBEsol": 690.53}, {"member": "NF3", "note": "1s of F, bonded to Si of the surface; the mean of 1 at 690.48 and 2 at 691.30 in r²SCAN", "r²SCAN": 691.03, "HSE06": 690.9, "PBEsol": 690.92}, {"member": "ClF3", "note": "1s of F, bonded to Si of the surface", "r²SCAN": 690.52, "HSE06": 690.4, "PBEsol": 690.43}], "agreement": {"margin": 0.1, "all methods": {"on_each_member's_sign": {"agree": 3, "disagree": 0}, "on_each_pair's_order": {"agree": 2, "disagree": 0, "too_close_to_tell": 1}}, "HSE06 against r²SCAN": {"on_each_member's_sign": {"agree": 3, "disagree": 0}, "on_each_pair's_order": {"agree": 2, "disagree": 0, "too_close_to_tell": 1}, "mean_difference": -0.12, "mean_absolute_difference_as_percent_of_the_mean_size": 0.0, "mean_absolute_difference_in_changes_between_members_as_percent_of_their_mean_size": 3.9}, "PBEsol against r²SCAN": {"on_each_member's_sign": {"agree": 3, "disagree": 0}, "on_each_pair's_order": {"agree": 2, "disagree": 0, "too_close_to_tell": 1}, "mean_difference": -0.0967, "mean_absolute_difference_as_percent_of_the_mean_size": 0.0, "mean_absolute_difference_in_changes_between_members_as_percent_of_their_mean_size": 3.9}}}, {"quantity": "shift from the substrate's own line, of a surface atom that the species has changed, in eV", "methods_and_checks": ["Plane-wave PAW DFT in VASP 6.6.1, as the difference of total energies with and without a core hole, corrected on a surface for the hole's periodic images. Each functional takes the same structure, which r²SCAN+rVV10 in our DFT code relaxed, mostly from a learned potential's proposal. Each element's binding energies are tied to one measured line, so the functionals' agreement on their size shows little, and it's their changes between members that test them. The runs have a frozen core, and on our test molecules r²SCAN's 2p shifts of Al, Si, P and S were on average 6 to 7% larger than all-electron PySCF's, by up to 0.6 eV, and some metals' were off by as large a share or more. A small shift whose initial- and final-state parts nearly cancel can be off by a larger one. A member with unlike atoms of an element gives the sort that its note names. Unless the quantity names an element, that atom can be of another element from one member to the next, as the one that binds comes first. Outside metals each face has its own zero, its vacuum level, so a change of binding energy between faces includes that of their potentials, and spectra wouldn't show it as it stands. Members can differ in their site and coverage, and their own records have the known errors."], "members": [{"member": "BF3", "note": "2p3/2 of surface Si bonded to 3 Si, and to F of the species; its sort is unchecked against measurements", "r²SCAN": 1.3, "HSE06": 1.32, "PBEsol": 1.17}, {"member": "NF3", "note": "2p3/2 of surface Si bonded to Si, and to 2 F and N of the species", "r²SCAN": 2.77, "HSE06": 2.75, "PBEsol": 2.47}, {"member": "ClF3", "note": "2p3/2 of surface Si bonded to 3 Si, and to F of the species", "r²SCAN": 1.2, "HSE06": 1.21, "PBEsol": 1.07}], "agreement": {"margin": 0.1, "all methods": {"on_each_member's_sign": {"agree": 3, "disagree": 0}, "on_each_pair's_order": {"agree": 2, "disagree": 0, "too_close_to_tell": 1}}, "HSE06 against r²SCAN": {"on_each_member's_sign": {"agree": 3, "disagree": 0}, "on_each_pair's_order": {"agree": 2, "disagree": 0, "too_close_to_tell": 1}, "mean_difference": 0.00333, "mean_absolute_difference_as_percent_of_the_mean_size": 0.9, "mean_absolute_difference_in_changes_between_members_as_percent_of_their_mean_size": 2.5}, "PBEsol against r²SCAN": {"on_each_member's_sign": {"agree": 3, "disagree": 0}, "on_each_pair's_order": {"agree": 2, "disagree": 0, "too_close_to_tell": 1}, "mean_difference": -0.187, "mean_absolute_difference_as_percent_of_the_mean_size": 10.6, "mean_absolute_difference_in_changes_between_members_as_percent_of_their_mean_size": 10.8}}}]}